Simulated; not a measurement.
{"property": "core-level binding energies and their shifts (XPS)", "surface": "Ru(0001), with a quarter layer of O in hcp hollows (2×2)", "species": "SiH2I2 (diiodosilane), adsorbed whole. 1 of its I is bonded to 1 Ru of the surface; its Si is bonded to 1 O of the surface.", "structure_from": "r²SCAN+rVV10 in our DFT code relaxed it, after a search with a learned potential. It's the lowest structure found in which the adsorbate stays whole, but the search also met a lower product of a reaction. In that functional it lies at -1.38 eV from the clean slab and the free adsorbate.", "series": ["Core levels after adsorption of the disubstituted silanes, SiH2X2, on Ru(0001), with a quarter layer of O in hcp hollows (2×2), changing the group X", "Core levels after adsorption of SiH2I2 on metals with adsorbed O, changing the metal, with its usual cover of O", "Core levels after adsorption of SiH2I2 on the metals, nitrides and oxides that meet in selective deposition, changing the surface", "Core levels after adsorption of SiH2I2 on Ru(0001), changing how the surface is ended"], "slab": "The slab was cut from the bulk crystal, with 4 atomic layers. The lowest 2 are held at the bulk's places. Here its cell has 64 Ru, 4 O, Si, 2 H and 2 I in all, on 1.01 nm², which makes 0.99 of the added species per nm².", "definition": "A binding energy is the energy that takes one electron out of that atom's core shell, with the other electrons relaxed and the nuclei held, as in the main line of an X-ray photoelectron spectrum (XPS). It counts from the Fermi level. For a shift from a gas, the clean face's work function is added. A shift is this line less the other, so that a positive one is a higher binding energy. Its initial-state part is the change in the depth of the shell's Kohn–Sham level without a hole, and its final-state part is the rest, which is negative where the hole is better screened. Satellites, multiplets and vibrations are left out.", "method": "Plane-wave PAW DFT in VASP 6.6.1, in r²SCAN, RPBE and PBEsol, all on that one structure, with a cutoff of 450 eV, real-space projectors, Gaussian smearing of 0.15 eV, a shifted 3×3 mesh, and the Coulomb kernel cut off across the vacuum. The PAW files are Ru, O, Si_GW, H and I. Each energy is the difference of two self-consistent total energies, with and without the hole (ΔSCF). The hole is spherical and has no spin, and the rest of the core is frozen. The runs have no spin. The electron goes to the Fermi level. Our own classical correction, for a charge and its mirror image with the calculated dipole, takes out the repulsion of the hole's periodic images. Charges are Bader's, from critic2, and count the hole's own. They're only a rough guide to a shift, since a hole makes its atom's basin swell, and the border between two atoms of one element moves easily. So a species' gain of Bader electrons overstates what the hole draws from the slab, most of all where its atom is bonded to the surface. A bond here is a distance within about 0.4 Å of the sum of two covalent radii.", "scale": "The calculation gives only differences, so each functional is made to match one measured line of each element, which no shift depends on: Si 2p3/2 at 107.1 eV in SiH4 gas (our estimate from the 107.3 eV that Ozaki et al., 2016 give for Si 2p, which we take for the doublet's centre); I 3d5/2 at 627.56 eV in HI gas (as given by Beach, 1985); Ru 3d5/2 at 280 eV from the Fermi level in ruthenium (as given by the X-Ray Data Booklet); O 1s at 539.9 eV in H2O gas (as given by Ozaki et al., 2016).", "known_errors": "Our lab check was on faces of metals, clean and with atoms or small molecules. r²SCAN missed 19 measured shifts of the substrate's own top atoms by 0.07 eV on average, or 20% of their mean size (RPBE by 0.06 eV and PBEsol by 0.06 eV), and by 0.1 at most, and had the right sign in 15 of the 15 of 0.2 eV or more. It missed 34 binding energies by 0.20 eV on average, or 0.05% (RPBE by 0.26 eV and PBEsol by 0.27 eV), and by 0.7 at most. In a change of those from one species or surface to another it missed by 0.29 eV, or 23% of the changes' mean size. That met our own marks. It had no case like this one, with such a species on this sort of substrate, so these values' errors may be larger. On the molecules by which we chose the PAW files, r²SCAN's shifts differed on average from those of all-electron PySCF, whose whole core relaxes, by 0.18 eV for Si (7%; 6 molecules; 0.11 eV in the final-state part alone), 0.05 eV for I (1%; 3 molecules; 0.32 eV in the final-state part alone), 0.34 eV for Ru (5%; 3 molecules; 0.07 eV in the final-state part alone) and 0.03 eV for O (2%; 8 molecules; 0.05 eV in the final-state part alone). In tests on Al, Cu or Ru, a line moved by 0.02 eV on average and 0.07 at most with the holes twice as far apart, at the same coverage (6 holes, in PBEsol); by 0.01 eV on average and 0.02 at most with a finer k-mesh (6 holes, in PBEsol); by 0.04 eV on average and 0.14 at most with a cutoff of 600 eV and exact projectors (6 holes, in r²SCAN). At the top of a tall species the holes' distance moved one by 0.11 eV. No thicker slab of a metal was tested. No shift of a surface species from a free molecule was checked against measurements, and such a one also has the error of the face's vacuum level. The lines are for this coverage, and include the field of the species in the other cells. In three PBEsol tests outside metals, a quarter of the coverage moved a line by 0.14 to 0.37 eV, or 14 to 27% of the species' change to the vacuum level. A line also depends on its structure: bonds 0.02 Å shorter moved one molecule's Hf 4f by 0.22 eV.", "substrate": {"about": "Its own lines are of a hole in a supercell of 96 atoms of the bulk crystal, at the slab's calculated lattice. The scales' crystals have lattices of their own, so even a pure metal's line can differ a little from the one that sets its scale.", "binding_energy_eV": {"Ru 3d5/2": {"r²SCAN": 279.99, "RPBE": 280.0, "PBEsol": 279.99}}, "clean_face's_work_function_eV": {"r²SCAN": 5.21, "RPBE": 5.02, "PBEsol": 5.3}, "work_function_with_the_species_in_r²SCAN_eV": 5.81}, "lines": [{"line": "Si 2p3/2", "atom": "Si1", "which_is": "Si in SiH2I2, bonded to 2 H and 2 I, and to O of the surface", "atoms_like_it_with_itself": 1, "bond_lengths_ang": {"H": [1.48, 1.48], "I": [2.56, 2.75], "surface O": [1.81]}, "height_over_the_clean_face's_outermost_heavy_atom_ang": 2.0, "binding_energy_eV": {"r²SCAN": 100.58, "RPBE": 100.54, "PBEsol": 100.52}, "shifts": [{"from": "free SiH2I2's Si bonded to 2 H and 2 I", "eV": {"r²SCAN": -2.24, "RPBE": -2.28, "PBEsol": -2.15}, "initial-state_part_in_r²SCAN_eV": 0.04, "final-state_part_in_r²SCAN_eV": -2.28}], "in_r²SCAN": {"bader_charge_without_and_with_the_hole_e": [2.4, 1.42], "species'_gain_of_bader_electrons_with_the_hole": 0.82, "correction_for_the_hole's_images_already_included_eV": -0.03}}, {"line": "I 3d5/2", "atom": "I2", "which_is": "I in SiH2I2, bonded to Si, and to Ru of the surface", "atoms_like_it_with_itself": 1, "bond_lengths_ang": {"Si": [2.75], "surface Ru": [2.68]}, "height_over_the_clean_face's_outermost_heavy_atom_ang": 1.5, "binding_energy_eV": {"r²SCAN": 619.35, "RPBE": 619.45, "PBEsol": 619.43}, "shifts": [{"from": "free SiH2I2's I bonded to Si", "eV": {"r²SCAN": -2.08, "RPBE": -2.12, "PBEsol": -1.92}, "initial-state_part_in_r²SCAN_eV": 0.72, "final-state_part_in_r²SCAN_eV": -2.8}], "in_r²SCAN": {"bader_charge_without_and_with_the_hole_e": [-0.24, 0.08], "species'_gain_of_bader_electrons_with_the_hole": 0.66, "correction_for_the_hole's_images_already_included_eV": -0.02}}, {"line": "I 3d5/2", "atom": "I3", "which_is": "I in SiH2I2, bonded to Si", "atoms_like_it_with_itself": 1, "bond_lengths_ang": {"Si": [2.56]}, "height_over_the_clean_face's_outermost_heavy_atom_ang": 4.4, "doubt": "The hole draws much of an electron from the slab, although it lies over 4 Å above the surface. That state may be weak in a spectrum, whose main line would then lie higher.", "binding_energy_eV": {"r²SCAN": 618.63, "RPBE": 618.78, "PBEsol": 618.7}, "shifts": [{"from": "free SiH2I2's I bonded to Si", "eV": {"r²SCAN": -2.8, "RPBE": -2.79, "PBEsol": -2.65}, "initial-state_part_in_r²SCAN_eV": -0.93, "final-state_part_in_r²SCAN_eV": -1.87}], "in_r²SCAN": {"bader_charge_without_and_with_the_hole_e": [-0.52, 0.03], "species'_gain_of_bader_electrons_with_the_hole": 0.59, "correction_for_the_hole's_images_already_included_eV": -0.28}}, {"line": "Ru 3d5/2", "atom": "Ru4", "which_is": "surface Ru bonded to 9 Ru, and to I of the species", "atoms_like_it_with_itself": 1, "bond_lengths_ang": {"Ru": "2.57 to 2.73", "species I": [2.68]}, "height_over_the_clean_face's_outermost_heavy_atom_ang": -1.2, "binding_energy_eV": {"r²SCAN": 279.59, "RPBE": 279.63, "PBEsol": 279.64}, "shifts": [{"from": "the substrate's own line", "eV": {"r²SCAN": -0.4, "RPBE": -0.37, "PBEsol": -0.35}, "initial-state_part_in_r²SCAN_eV": -0.39, "final-state_part_in_r²SCAN_eV": -0.01}], "in_r²SCAN": {"bader_charge_without_and_with_the_hole_e": [0.0, -0.3], "correction_for_the_hole's_images_already_included_eV": 0.0}}, {"line": "O 1s", "atom": "O5", "which_is": "surface O bonded to 3 Ru, and to Si of the species", "atoms_like_it_with_itself": 1, "bond_lengths_ang": {"Ru": [2.1, 2.1, 2.1], "species Si": [1.81]}, "height_over_the_clean_face's_outermost_heavy_atom_ang": 0.1, "binding_energy_eV": {"r²SCAN": 530.77, "RPBE": 530.83, "PBEsol": 531.06}, "in_r²SCAN": {"bader_charge_without_and_with_the_hole_e": [-1.23, -0.85], "correction_for_the_hole's_images_already_included_eV": -0.01}}], "agreement_of_the_functionals": {"shifts_whose_sign_they_agree_on": 4, "shifts_whose_sign_they_disagree_on": 0, "their_mean_span": "0.13 eV, or 7% of the shifts' mean size"}, "clean_face's_top_atoms'_binding_energies_in_r²SCAN_eV": ["O bonded to 3 Ru, 0.0 Å deep: 530.12", "Ru bonded to O and 9 Ru, 1.1 Å deep: 280.10", "Ru bonded to 9 Ru, 1.2 Å deep: 279.49", "Ru bonded to 12 Ru, 3.2 Å deep: 280.20"], "structure": {"about": "In Å, with z along the outward normal. The atoms with lines are numbered, and the rest of the species and the slab's nearest atoms follow.", "cell_ang": [[10.788, 0.0, 0.0], [-5.394, 9.343, 0.0], [0.0, 0.0, 22.0]], "atoms": ["Si1 0.00 0.00 0.00", "I2 -2.34 1.35 -0.49", "I3 -0.59 0.34 2.47", "Ru4 -2.60 1.50 -3.16", "O5 0.06 -0.03 -1.81", "H 1.27 0.76 0.06", "H -0.03 -1.48 0.06", "Ru 1.50 -0.87 -3.09", "Ru 0.09 1.60 -3.12", "Ru -1.34 -0.88 -3.12", "Ru -1.25 2.30 -5.20", "Ru -2.62 -0.07 -5.20", "Ru -3.99 2.30 -5.18", "Ru -1.18 3.81 -3.09", "Ru -3.89 -0.88 -3.09", "Ru -5.33 1.60 -3.09", "Ru -4.05 3.81 -3.09", "O -2.61 4.64 -1.98", "O -5.33 -0.07 -1.98", "Ru 2.76 1.51 -3.19", "Ru 0.08 -3.15 -3.19", "Ru 0.08 -0.05 -5.23"]}, "run_times": ["the ground state of a slab in VASP, in PBEsol and then RPBE and then r²SCAN (73 atoms): 1,914 s on 16 vCPUs (AMD EPYC).", "a core hole of a slab in VASP, in PBEsol and then RPBE and then r²SCAN, 5 runs (73 atoms): 1,479 to 2,301 s each on 16 vCPUs (AMD EPYC, Intel Xeon)."]}